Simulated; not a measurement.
{"formula": "LiCuF5", "space_group": "C2/c", "property": "relaxed structure and formation energy", "method": {"name": "r²SCAN", "program": "dft", "known_error": "On oxides and halides in our tests, it missed measured formation enthalpies by 0.07 eV per atom and volumes by 1% on average. Its competing phases and elements may have used any of our builds. Put on one zero, their energies agreed within 0.13 meV per atom in nine of ten, but about one magnetic run in fifty ended in another state."}, "notes": ["A learned potential took the relaxation's first steps, and DFT finished it. No distortion of lower symmetry was looked for, except any that an order of spins or orbitals brings, so the crystal may be unstable against one.", "The hull is built from a list of measured and predicted phases of these elements, in the same method. Most of those were relaxed by a learned potential and then loosely by DFT, which in a few left the potential's cell as it was.", "In our tests the cohesive energies of 22 transition metals missed by 0.4 eV per atom on average, and a compound carries its elements' errors in proportion.", "A label such as F1 counts that element's sites, in the structure's order.", "The formation energy is relative to bcc Li, fcc Cu and F₂ molecules.", "Our list of phases has no other structure of this formula, so none was compared.", "r²SCAN can choose the wrong magnetic order, or give one to a crystal that really has none."], "caution": "Some of these results are doubtful; see the notes after them.", "structure": {"cell": {"a": 7.254, "b": 7.341, "c": 7.231, "beta": 117.02}, "sites": [["Li", "4e", 0, 0.1084, 0.25], ["Cu", "4c", 0.25, 0.25, 0], ["F", "4e", 0, 0.7144, 0.25], ["F", "8f", 0.1157, 0.2886, 0.1471], ["F", "8f", 0.1923, 0.0154, 0.99]], "relaxed_in": "r²SCAN", "before_relaxation": {"source": "a calculated one from the Alexandria database", "space_group": "C2/c", "cell": {"a": 7.415, "b": 7.658, "c": 7.16, "beta": 116.02}, "sites": [["Li", "4e", 0, 0.0998, 0.25], ["Cu", "4c", 0.25, 0.25, 0], ["F", "4e", 0, 0.7205, 0.25], ["F", "8f", 0.12, 0.2855, 0.1575], ["F", "8f", 0.1948, 0.0202, 0.9935]]}}, "values": {"formation_energy_eV_per_atom": -1.817, "energy_above_hull_meV_per_atom": 68, "cohesive_energy_eV_per_atom": 3.23, "band_gap_eV": 0.81, "gap_is_direct": false, "least_direct_gap_eV": 0.82, "density_g_per_cm3": 3.2, "volume_Å3_per_atom": 12.25, "magnetic_order": "antiferromagnetic", "kind_of_order_is_decided_in_this_method": true, "net_moment_μB_per_formula_unit": 0.0, "dimensions_of_bonding": 3, "is_polar": false, "nearest_neighbours_Å": {"Cu–F": 1.76, "Li–F": 1.89}, "neighbours": {"Li": "4 F at 1.89 Å [LiF₄, with angles of 91, 104, 115 and 123°]", "Cu": "6 F (2 at 1.76, 2 at 1.77 and 2 at 1.91 Å) [CuF₆ octahedron]", "F1": "2 Cu at 1.91 Å (164° apart)", "F2": "1 Cu at 1.76 Å and 1 Li at 1.89 Å", "F3": "1 Cu at 1.77 Å and 1 Li at 1.89 Å"}, "shortest_distances_of_other_pairs_Å": {"Li–Cu": 3.24, "Cu–Cu": 3.78, "Li–Li": 3.95}, "lowest_mixture_of_other_formulas": [{"formula": "LiCuF4", "space_group": "P2_1/c", "share_of_atoms": 0.857, "formation_energy_eV_per_atom": -2.191, "structure_is_from": "the Materials Project"}, {"formula": "F2", "space_group": "C2/c", "share_of_atoms": 0.143, "formation_energy_eV_per_atom": -0.048, "structure_is_from": "the Materials Project"}], "energy_above_that_mixture_meV_per_atom": 68}, "notes_on_the_results": {"notes": ["Through its 4 F, Li shares corners with 4 Cu. Through its 6 F, Cu shares corners with 4 Li and 2 Cu (Cu–F–Cu 164°).", "The relaxed crystal is itself among the listed phases, one from Alexandria.", "The band gap is indirect, from the zone-boundary point k = (1, 0, −0.5) to a point near k = (0.75, 0.15, −0.24). At their nearest, the two edges' k-points lie 0.29 Å⁻¹ apart. The least direct gap lies at a point near k = (0.76, 0.16, −0.27). Here k is in the reciprocal axes of the conventional cell.", "Without a U, the gap in r²SCAN of a compound with moments on an open d shell can be several times too narrow."]}, "run_times": {"relaxation_and_ground_state": ["The learned potential PET-MAD, first guess at the structure, which DFT may not use (14 atoms): 9 s on 4 vCPUs (AMD EPYC).", "r²SCAN single point, 6 runs (14 atoms): from 6 s (192 k-points, light settings) to 23 s (63 k-points, spin-polarised) on 4 vCPUs, summing to 93 s.", "r²SCAN single point, 14 runs: from 8 s (14 atoms, 256 k-points) to 31 s (56 atoms, 48 k-points, spin-polarised, light settings) on 16 vCPUs (Intel Xeon), summing to 4.5 min.", "r²SCAN relaxation, 7 runs (14 atoms): from 6 s (243 k-points, 4 steps) to 69 s (243 k-points, spin-polarised, 9 steps) on 16 vCPUs, summing to 2.5 min.", "r²SCAN single point with band energies, 3 runs (14 atoms, 243 k-points, spin-polarised): from 11 s (bands at 81 k-points) to 41 s (bands at 30 k-points) on 16 vCPUs, summing to 83 s.", "Together these used 2.4 vCPU-hours."]}}